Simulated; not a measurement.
{"formula": "Y3RuZn2", "space_group": "Cmmm", "property": "orbital make-up of the electronic states", "method": {"name": "r²SCAN, with Löwdin's projections of the states", "program": "our DFT code", "known_error": "In our tests on 61 crystals, our DFT code and VASP agreed within 0.05 eV on a centre and 1 point on a share nine times in ten, but another choice of orbitals often changes a share by 10 to 60% of itself, and typically moves a centre by 0.1 eV, or by 0.3 for an early metal's d and 0.7 for a metal's p."}, "notes": ["Our DFT code projects the states on free atoms' orbitals, made orthogonal by Löwdin's method, and our own script averages over energy, so counts and shares are approximate.", "A shell's centre is the mean energy of the middle 80% of its filled states, over all its element's atoms, and its marks are the means around their 10% and 90% points. Its count includes its share of the bonds, so a formally empty shell has one too.", "In our tests against measurement (in arXiv:1505.05245 and arXiv:2007.11150), r²SCAN put the d states of Zn and Cd 1.6 to 3.2 eV too high.", "Energies are from the Fermi level, and states are counted down to −12 eV, or −17 for Y 4d and Zn 3d. A shell may have gaps between its marks, so its centre is a mean and needn't be a level. Weight in a distant band can pull a mark far out, and the centre too.", "Densities of states are of both spins, and are converged to about 5%, except beside narrow peaks and in dips. Those at the Fermi level are averaged over about 0.1 eV, so beside a steep edge they take in its tail.", "The rest of the states lies in shells that aren't named, such as most elements' outer s, or in no orbital, as between the atoms. Most metals' empty p shells aren't projected on, so their neighbours' counts and shares take in part of that weight.", "The d shell of Y is wide enough to take in part of the neighbours' states, so its weight in the filled states and at the Fermi level can be too high."], "values": {"filled_shells": {"Y 4d": {"electrons_per_atom": 2.3, "centre_eV": -1.79, "lower_mark_eV": -4.3, "upper_mark_eV": -0.3}, "Ru 4d": {"electrons_per_atom": 7.5, "centre_eV": -1.77, "lower_mark_eV": -2.6, "upper_mark_eV": -1.0}, "Zn 3d": {"electrons_per_atom": 9.9, "centre_eV": -7.21, "lower_mark_eV": -7.3, "upper_mark_eV": -7.1}}, "states_at_the_fermi_level_per_eV_per_atom": 0.61, "mean_states_per_eV_per_atom_in_ranges_from_the_fermi_level": {"−1.5 to 0 eV": 0.78, "−0.3 to 0 eV": 0.61, "0 to 0.3 eV": 0.54, "0 to 1.5 eV": 0.55}, "shares_at_the_fermi_level_percent": {"Y 4d": 58, "Ru 4d": 12, "Zn 3d": 1, "the rest": 30}, "states_at_the_fermi_level_per_eV_per_atom_of_its_element": {"Y 4d": 0.71, "Ru 4d": 0.42, "Zn 3d": 0.014}}, "structure": {"cell": {"a": 4.937, "b": 14.801, "c": 7.088}, "sites": [["Y", "4k", 0, 0, 0.2399], ["Y", "8n", 0, 0.3298, 0.235], ["Ru", "4i", 0, 0.1649, 0], ["Zn", "2b", 0.5, 0, 0], ["Zn", "2c", 0.5, 0, 0.5], ["Zn", "4j", 0, 0.1661, 0.5]], "relaxed_in": "r²SCAN", "starting_structure": "a guess, made by putting other elements into another crystal's structure, and relaxing or resizing it with learned potentials"}, "ground_state": {"method": "r²SCAN", "program": "our DFT code", "energy_above_hull_meV_per_atom": 0, "magnetic_order": "none"}, "notes_on_the_results": {"notes": ["Within 1.5 eV of the Fermi level the density of states, per eV and atom and averaged over about 0.1 eV, is highest (1.71) at the lower end of that range. Within 1.5 eV of the Fermi level it is lowest (0.35) at +0.95 eV."]}, "run_times": {"this_property": ["Our DFT code, r²SCAN single point with density of states (12 atoms, 320 k-points, 1,960-point k-mesh for the density of states): 53 s on 16 vCPUs (AMD EPYC)."]}}